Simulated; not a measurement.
{"formula": "GdFeO3", "space_group": "Pnma", "property": "the optical frequencies, with the atoms that move in each", "method": {"name": "lattice dynamics at Γ, starting from the crystal as relaxed in revPBE", "program": "our DFT code", "run_in": "revPBE", "as_run": ["Our DFT code calculated the vibrations at Γ by perturbation theory in revPBE, for the relaxed crystal, in its magnetic order and averaged over that order's domains."], "in_general": "The harmonic frequencies at the zone centre of the primitive cell are calculated in the ground state's own method and magnetic order, for a metal or an insulator. They leave out the longitudinal shift, anharmonicity and the rest of the zone, so they can't show that a crystal is stable. Against 15 or more crystals' measurements, r²SCAN's and HSE06's highest frequency was typically 2 or 3% off, more if soft. Our DFT code gives the force constants, or VASP the forces on displaced atoms, from which our own scripts take them. The scripts impose the crystal's symmetry and the acoustic sum rule, and find the modes."}, "notes": ["Our DFT code calculated the vibrations at Γ by perturbation theory in revPBE, for the relaxed crystal, in its magnetic order and averaged over that order's domains."], "structure": {"cell": {"a": 5.709, "b": 7.765, "c": 5.391}, "sites": [["Gd", "4c", 0.0676, 0.25, 0.4816], ["Fe", "4a", 0, 0, 0], ["O", "4c", 0.4634, 0.25, 0.6072], ["O", "8d", 0.1963, 0.5555, 0.697]], "relaxed_in": "revPBE", "starting_structure": "a measured one from the Crystallography Open Database"}, "values": {"lowest_optical_vibration_at_Γ_in_cm⁻¹": 67, "highest_vibration_at_Γ_without_the_longitudinal_shift_in_cm⁻¹": 534}, "notes_on_the_results": {"notes": ["Optical vibrations at Γ in cm⁻¹, each with the element that has the largest share of its kinetic energy: 67 (82% Gd), 78 (77% Gd), 83 (72% Gd), 97 (98% Gd), 100 (98% Gd), 110 (96% Gd), 123 (91% Gd), 123 (50% Fe), 130 (87% Gd), 134 (49% Fe), 138 (66% Fe), 144 (98% Gd), 152 (79% Fe), 152 (35% Gd), 152 (92% Fe), 171 (55% Fe), 185 (71% O), 187 (56% O), 192 (82% Fe), 227 (92% O), 230 (91% O), 240 (70% Fe), 241 (62% Fe), 260 (91% Fe), 263 (46% Fe), 264 (74% Fe), 269 (90% O), 273 (98% O), 286 (96% O), 291 (99% O), 295 (57% O), 298 (61% O), 298 (87% O), 301 (99% O), 301 (48% O), 316 (100% O), 316 (98% O), 318 (100% O), 331 (98% O), 342 (85% O), 370 (99% O), 370 (87% O), 407 (98% O), 419 (100% O), 426 (99% O), 437 (99% O), 439 (100% O), 451 (98% O), 452 (99% O), 458 (98% O), 460 (99% O), 481 (86% O), 487 (98% O), 492 (97% O), 492 (100% O), 510 (100% O), 534 (100% O). In a polar crystal these are the transverse frequencies.", "Each element's frequency in cm⁻¹, if one of its atoms moved in every primitive cell, all in step, with the other atoms held, as a root mean square over sites and directions: Gd 130, Fe 216 and O 366. The root mean square of all the frequencies at Γ, with the three acoustic ones as zero, is 305 cm⁻¹."]}, "run_times": {"this_calculation": ["Our DFT code, revPBE DFPT Γ-point phonons with their ground state (20 atoms, 168 k-points, spin-polarised): 3.2 h on 16 vCPUs (Intel Xeon)."]}}